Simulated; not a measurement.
{"formula": "Co2RuAl3", "space_group": "P4/mmm", "property": "orbital make-up of the electronic states", "method": {"name": "r²SCAN, with Löwdin's projections of the states", "program": "our DFT code", "known_error": "In our tests on 61 crystals, our DFT code and VASP agreed within 0.05 eV on a centre and 1 point on a share nine times in ten, but another choice of orbitals often changes a share by 10 to 60% of itself, and typically moves a centre by 0.1 eV, or by 0.3 for an early metal's d and 0.7 for a metal's p."}, "notes": ["Our DFT code projects the states on free atoms' orbitals, made orthogonal by Löwdin's method, and our own script averages over energy, so counts and shares are approximate.", "A shell's centre is the mean energy of the middle 80% of its filled states, over all its element's atoms, and its marks are the means around their 10% and 90% points. Its count includes its share of the bonds, so a formally empty shell has one too.", "Energies are from the Fermi level, and states are counted down to −12 eV, or −17 for Al 3p. A shell may have gaps between its marks, so its centre is a mean and needn't be a level. Weight in a distant band can pull a mark far out, and the centre too.", "Densities of states are of both spins, and are converged to about 5%, except beside narrow peaks and in dips. Those at the Fermi level are averaged over about 0.1 eV, so beside a steep edge they take in its tail.", "The rest of the states lies in shells that aren't named, such as most elements' outer s, or in no orbital, as between the atoms. Most metals' empty p shells aren't projected on, so their neighbours' counts and shares take in part of that weight.", "The remaining notes are on the crystal's structure and ground state.", "r²SCAN puts the magnetic metals Cr, Fe and Co too low in energy beside many of their compounds, so one that has been made can seem unstable, most of all where that element is among its competing phases."], "caution": "The crystal's structure or ground state is in some doubt; see the notes after the results.", "structure": {"cell": {"a": 2.901, "c": 8.615}, "sites": [["Co", "2g", 0, 0, 0.3399], ["Ru", "1a", 0, 0, 0], ["Al", "1d", 0.5, 0.5, 0.5], ["Al", "2h", 0.5, 0.5, 0.1745]], "relaxed_in": "r²SCAN", "starting_structure": "a calculated one from the Alexandria database"}, "values": {"filled_shells": {"Co 3d": {"electrons_per_atom": 8.1, "centre_eV": -1.76, "lower_mark_eV": -3.7, "upper_mark_eV": -0.7}, "Ru 4d": {"electrons_per_atom": 7.7, "centre_eV": -2.26, "lower_mark_eV": -5.1, "upper_mark_eV": -0.5}, "Al 3p": {"electrons_per_atom": 2.2, "centre_eV": -4.05, "lower_mark_eV": -7.8, "upper_mark_eV": -1.2}}, "states_at_the_fermi_level_per_eV_per_atom": 0.29, "mean_states_per_eV_per_atom_in_ranges_from_the_fermi_level": {"−1.5 to 0 eV": 1.31, "−0.3 to 0 eV": 0.48, "0 to 0.3 eV": 0.26, "0 to 1.5 eV": 0.37}, "shares_at_the_fermi_level_percent": {"Ru 4d": 36, "Co 3d": 36, "Al 3p": 18, "the rest": 9}, "states_at_the_fermi_level_per_eV_per_atom_of_its_element": {"Co 3d": 0.31, "Ru 4d": 0.63, "Al 3p": 0.11}}, "ground_state": {"method": "r²SCAN", "program": "our DFT code", "energy_above_hull_meV_per_atom": 20, "magnetic_order": "antiferromagnetic"}, "notes_on_the_results": {"notes": ["Within 1.5 eV of the Fermi level the density of states, per eV and atom and averaged over about 0.1 eV, is highest (2.08) at −1.15 eV. It stays above half of that from −1.98 to −0.68 eV, which reaches beyond those 1.5 eV. Within 1.5 eV of the Fermi level it is lowest (0.24) at +0.30 eV.", "The remaining notes are on the crystal's structure and ground state.", "DFT often gives a metal weak moments that the real one lacks, so this one's may not be real.", "In its magnetic order, a distortion strains the crystal by up to 0.8%, which is averaged out in the structure that is given."]}, "run_times": {"this_property": ["Our DFT code, r²SCAN single point with density of states (12 atoms, 588 k-points, 3,168-point k-mesh for the density of states, spin-polarised): 90 s on 16 vCPUs (AMD EPYC)."]}}